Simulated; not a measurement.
{"formula": "C28H26N4O4", "space_group": "P-1", "property": "electric field gradients and quadrupole couplings", "method": {"name": "r²SCAN+rVV10", "program": "dft", "known_error": "In our tests on 74 crystals, 83 quadrupole couplings of various elements lay typically 10% from the measured ones, and within 25% four times in five, though small ones can be far off."}, "notes": ["The gradients are for atoms at rest. Vzz is the tensor's principal value of largest size. A coupling is the size of eQVzz/h, for the isotope's tabulated quadrupole moment Q (Stone, IAEA, INDC(NDS)-0833, 2021). A site's number counts its element's sites in the structure's order.", "Our tests had no ²H, and no ¹⁴N in a molecule. Where water or a CH₃, NH₃ or NH₄ group turns, a measured coupling is an average, and can be far smaller.", "The remaining notes are on the crystal's structure and ground state.", "In a crystal of molecules, the gap in r²SCAN+rVV10 was typically 35 to 45% narrower than by G₀W₀ in our tests."], "structure": {"cell": {"a": 5.319, "b": 9.305, "c": 12.34, "alpha": 81.74, "beta": 89.05, "gamma": 77.54}, "sites": [["C", "2i", 0.0256, 0.1143, 0.2741], ["C", "2i", 0.0617, 0.6625, 0.8395], ["C", "2i", 0.0825, 0.664, 0.2258], ["C", "2i", 0.0942, 0.5971, 0.3345], ["C", "2i", 0.2088, 0.8522, 0.6728], ["C", "2i", 0.2313, 0.8319, 0.0717], ["C", "2i", 0.2506, 0.7554, 0.1877], ["C", "2i", 0.2736, 0.6214, 0.4065], ["C", "2i", 0.2722, 0.9633, 0.5885], ["C", "2i", 0.2969, 0.6177, 0.7899], ["C", "2i", 0.372, 0.7135, 0.7056], ["C", "2i", 0.4344, 0.7764, 0.26], ["C", "2i", 0.4455, 0.7103, 0.3687], ["C", "2i", 0.4709, 0.7898, 0.0053], ["H", "2i", 0.0384, 0.4736, 0.6376], ["H", "2i", -0.0034, 0.5925, 0.9074], ["H", "2i", 0.0607, 0.3527, 0.8299], ["H", "2i", 0.0718, 0.8061, 0.0286], ["H", "2i", 0.1586, 0.0087, 0.2982], ["H", "2i", 0.131, 0.0683, 0.5683], ["H", "2i", 0.1889, 0.9528, 0.0684], ["H", "2i", 0.2816, 0.5708, 0.4916], ["H", "2i", 0.3645, 0.1563, 0.129], ["H", "2i", 0.4168, 0.5097, 0.819], ["H", "2i", 0.4141, 0.2705, 0.5755], ["H", "2i", 0.4317, 0.1539, 0.7692], ["H", "2i", 0.4449, 0.3162, 0.3343], ["O", "2i", 0.3551, 0.3179, 0.9673], ["O", "2i", 0.4697, 0.8813, 0.9127], ["N", "2i", 0.0974, 0.2061, 0.1923], ["N", "2i", 0.4888, 0.9406, 0.5389]], "relaxed_in": "r²SCAN+rVV10", "starting_structure": "a measured one from the Crystallography Open Database"}, "values": {"sites": {"C1": {"Vzz_1e21_V_per_m2": 3.27, "asymmetry": 0.58}, "C2": {"Vzz_1e21_V_per_m2": 3.48, "asymmetry": 0.71}, "C3": {"Vzz_1e21_V_per_m2": 3.09, "asymmetry": 0.06}, "C4": {"Vzz_1e21_V_per_m2": 3.0, "asymmetry": 0.18}, "C5": {"Vzz_1e21_V_per_m2": 2.59, "asymmetry": 0.33}, "C6": {"Vzz_1e21_V_per_m2": 0.76, "asymmetry": 0.75}, "C7": {"Vzz_1e21_V_per_m2": 2.75, "asymmetry": 0.45}, "C8": {"Vzz_1e21_V_per_m2": 2.83, "asymmetry": 0.19}, "C9": {"Vzz_1e21_V_per_m2": 3.41, "asymmetry": 0.18}, "C10": {"Vzz_1e21_V_per_m2": 3.37, "asymmetry": 0.14}, "C11": {"Vzz_1e21_V_per_m2": 4.0, "asymmetry": 0.12}, "C12": {"Vzz_1e21_V_per_m2": 2.73, "asymmetry": 0.17}, "C13": {"Vzz_1e21_V_per_m2": 3.09, "asymmetry": 0.06}, "C14": {"Vzz_1e21_V_per_m2": 3.85, "asymmetry": 0.75}, "H1": {"Vzz_1e21_V_per_m2": 2.9, "asymmetry": 0.06, "isotope": "2H", "quadrupole_coupling_size_MHz": 0.2, "highest_NQR_line_MHz": 0.153}, "H2": {"Vzz_1e21_V_per_m2": 2.77, "asymmetry": 0.04, "isotope": "2H", "quadrupole_coupling_size_MHz": 0.191, "highest_NQR_line_MHz": 0.146}, "H3": {"Vzz_1e21_V_per_m2": 2.75, "asymmetry": 0.06, "isotope": "2H", "quadrupole_coupling_size_MHz": 0.19, "highest_NQR_line_MHz": 0.146}, "H4": {"Vzz_1e21_V_per_m2": 2.68, "asymmetry": 0.04, "isotope": "2H", "quadrupole_coupling_size_MHz": 0.185, "highest_NQR_line_MHz": 0.141}, "H5": {"Vzz_1e21_V_per_m2": 2.74, "asymmetry": 0.09, "isotope": "2H", "quadrupole_coupling_size_MHz": 0.189, "highest_NQR_line_MHz": 0.146}, "H6": {"Vzz_1e21_V_per_m2": 2.62, "asymmetry": 0.05, "isotope": "2H", "quadrupole_coupling_size_MHz": 0.181, "highest_NQR_line_MHz": 0.138}, "H7": {"Vzz_1e21_V_per_m2": 2.74, "asymmetry": 0.04, "isotope": "2H", "quadrupole_coupling_size_MHz": 0.19, "highest_NQR_line_MHz": 0.144}, "H8": {"Vzz_1e21_V_per_m2": 2.9, "asymmetry": 0.06, "isotope": "2H", "quadrupole_coupling_size_MHz": 0.2, "highest_NQR_line_MHz": 0.153}, "H9": {"Vzz_1e21_V_per_m2": 1.75, "asymmetry": 0.19, "isotope": "2H", "quadrupole_coupling_size_MHz": 0.121, "highest_NQR_line_MHz": 0.096}, "H10": {"Vzz_1e21_V_per_m2": 2.79, "asymmetry": 0.04, "isotope": "2H", "quadrupole_coupling_size_MHz": 0.193, "highest_NQR_line_MHz": 0.146}, "H11": {"Vzz_1e21_V_per_m2": 2.85, "asymmetry": 0.07, "isotope": "2H", "quadrupole_coupling_size_MHz": 0.197, "highest_NQR_line_MHz": 0.151}, "H12": {"Vzz_1e21_V_per_m2": 2.82, "asymmetry": 0.06, "isotope": "2H", "quadrupole_coupling_size_MHz": 0.195, "highest_NQR_line_MHz": 0.149}, "H13": {"Vzz_1e21_V_per_m2": 2.84, "asymmetry": 0.02, "isotope": "2H", "quadrupole_coupling_size_MHz": 0.196, "highest_NQR_line_MHz": 0.148}, "O1": {"Vzz_1e21_V_per_m2": -14.9, "asymmetry": 0.07, "isotope": "17O", "quadrupole_coupling_size_MHz": 9.2, "highest_NQR_line_MHz": 2.76}, "O2": {"Vzz_1e21_V_per_m2": 12.0, "asymmetry": 0.19, "isotope": "17O", "quadrupole_coupling_size_MHz": 7.44, "highest_NQR_line_MHz": 2.22}, "N1": {"Vzz_1e21_V_per_m2": -8.15, "asymmetry": 0.25, "Vzz_axis": "at 59° to its shortest bond (to C)", "isotope": "14N", "quadrupole_coupling_size_MHz": 4.03, "highest_NQR_line_MHz": 3.27}, "N2": {"Vzz_1e21_V_per_m2": -10.2, "asymmetry": 0.09, "Vzz_axis": "at 41° to its shortest bond (to C)", "isotope": "14N", "quadrupole_coupling_size_MHz": 5.03, "highest_NQR_line_MHz": 3.89}}}, "ground_state": {"method": "r²SCAN+rVV10", "program": "dft", "energy_above_hull_meV_per_atom": 207, "magnetic_order": "none"}, "notes_on_the_results": {"notes": ["By Löwdin's projections, N1's p orbital along the axis of Vzz holds 1.54 electrons, and the two across it 1.17 each on average; N2's p orbital along the axis of Vzz holds 1.56 electrons, and the two across it 1.09 each on average. These counts move charge from anions to cations, so they compare only between sites with like neighbours, and to about 0.03 electron. In our tests such counts followed large changes of a gradient, but not always those of about 10%.", "The remaining notes are on the crystal's structure and ground state.", "Its volume ends 6% smaller than in the measured structure from which it began. The calculation leaves out thermal and zero-point expansion."]}, "run_times": {"this_property": ["r²SCAN+rVV10 single point with electric field gradients (62 atoms, 80 k-points): 30 s on 16 vCPUs (AMD EPYC).", "r²SCAN+rVV10 single point (62 atoms, 80 k-points): 64 s on 16 vCPUs (AMD EPYC).", "Together these used 25 vCPU-minutes."]}}